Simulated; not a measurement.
{"formula": "Ba3Y2O5Cl2", "space_group": "I4/mmm", "property": "band gap under pressure", "method": {"name": "r²SCAN, from cells of slightly less and more volume with the shape and atoms relaxed, at 0 K", "program": "dft", "known_error": "In our tests of r²SCAN on nine mostly stiff crystals without moments, the gap's dE/d ln V was on average 1.0 eV from the measured one and its dE/dP 7 meV per GPa, though a soft crystal's error per GPa can be many times that."}, "notes": ["The remaining notes are on the crystal's structure and ground state.", "The gap in r²SCAN is typically 20 to 30% too narrow, by our tests."], "values": {"gap_slope_with_pressure_meV_per_GPa": -15.3, "gap_slope_with_log_volume_eV": 1.06, "least_direct_gap_slope_with_log_volume_eV": 1.02, "hydrostatic_bulk_modulus_GPa": 69.4}, "structure": {"cell": {"a": 4.421, "c": 24.933}, "sites": [["Ba", "2a", 0, 0, 0], ["Ba", "4e", 0, 0, 0.1617], ["Y", "4e", 0, 0, 0.4145], ["O", "2b", 0, 0, 0.5], ["O", "8g", 0, 0.5, 0.0968], ["Cl", "4e", 0, 0, 0.2947]], "relaxed_in": "r²SCAN", "starting_structure": "a calculated one from the Open Quantum Materials Database"}, "ground_state": {"method": "r²SCAN", "program": "dft", "energy_above_hull_meV_per_atom": 0, "band_gap_eV": 4.2, "magnetic_order": "none"}, "notes_on_the_results": {"notes": ["With 2% less and more volume (steps of 0.02 in ln V), and the shape and atoms relaxed, the pressure changes by +1.50 and −1.27 GPa, which is a bulk modulus of 69.4 GPa. Each 1% of volume changes a by 0.24% and c by 0.52%.", "The r²SCAN gap changes by −19 meV when squeezed and by +24 meV when stretched, so dE/d ln V is 1.06 eV and dE/dP is −15.3 meV per GPa.", "The least direct gap changes by −18 meV when squeezed and by +23 meV when stretched, so its dE/d ln V is 1.02 eV and its dE/dP is −14.7 meV per GPa."]}, "run_times": {"this_property": ["r²SCAN relaxation in a fixed cell, 7 runs (12 atoms, 144 k-points): from 6 s (1 step) to 11 s (4 steps) on 16 vCPUs (Intel Xeon), summing to 69 s.", "r²SCAN single point with band energies, 3 runs (12 atoms, 49 k-points, bands at 26 k-points): 11 s each on 4 vCPUs (Intel Xeon), summing to 33 s.", "Together these used 21 vCPU-minutes."]}}